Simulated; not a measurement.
{"formula": "Na2AuZn3", "space_group": "R-3m", "property": "orbital make-up of the electronic states", "method": {"name": "r²SCAN, with Löwdin's projections of the states", "program": "our DFT code", "known_error": "In our tests on 61 crystals, our DFT code and VASP agreed within 0.05 eV on a centre and 1 point on a share nine times in ten, but another choice of orbitals often changes a share by 10 to 60% of itself, and typically moves a centre by 0.1 eV, or by 0.3 for an early metal's d and 0.7 for a metal's p."}, "notes": ["Our DFT code projects the states on free atoms' orbitals, made orthogonal by Löwdin's method, and our own script averages over energy, so counts and shares are approximate.", "A shell's centre is the mean energy of the middle 80% of its filled states, over all its element's atoms, and its marks are the means around their 10% and 90% points. Its count includes its share of the bonds, so a formally empty shell has one too.", "In our tests against measurement (in arXiv:1505.05245 and arXiv:2007.11150), r²SCAN put the d states of Zn and Cd 1.6 to 3.2 eV too high.", "Energies are from the Fermi level, and states are counted down to −12 eV, or −17 for Zn 3d. A shell may have gaps between its marks, so its centre is a mean and needn't be a level. Weight in a distant band can pull a mark far out, and the centre too.", "Densities of states are of both spins, and are converged to about 5%, except beside narrow peaks and in dips. Those at the Fermi level are averaged over about 0.1 eV, so beside a steep edge they take in its tail.", "These states are calculated without spin–orbit coupling, which would split Au 5d."], "caution": "Some of these results are doubtful; see the notes after them.", "structure": {"cell": {"a": 5.33, "c": 13.374}, "sites": [["Na", "6c", 0, 0, 0.3728], ["Au", "3a", 0, 0, 0], ["Zn", "9d", 0.5, 0, 0.5]], "relaxed_in": "r²SCAN", "starting_structure": "a calculated one from the Alexandria database"}, "values": {"filled_shells": {"Au 5d": {"electrons_per_atom": 9.8, "centre_eV": -4.87, "lower_mark_eV": -6.0, "upper_mark_eV": -4.3}, "Zn 3d": {"electrons_per_atom": 10.0, "centre_eV": -7.63, "lower_mark_eV": -8.1, "upper_mark_eV": -7.2}}, "states_at_the_fermi_level_per_eV_per_atom": 0.45, "mean_states_per_eV_per_atom_in_ranges_from_the_fermi_level": {"−1.5 to 0 eV": 0.26, "−0.3 to 0 eV": 0.38, "0 to 0.3 eV": 0.42, "0 to 1.5 eV": 0.3}, "shares_at_the_fermi_level_percent": {"Au 5d": 3, "Zn 3d": 1, "the rest": 96}, "states_at_the_fermi_level_per_eV_per_atom_of_its_element": {"Au 5d": 0.081, "Zn 3d": 0.007}}, "ground_state": {"method": "r²SCAN", "program": "our DFT code", "energy_above_hull_meV_per_atom": 33, "magnetic_order": "none"}, "notes_on_the_results": {"notes": ["Within 1.5 eV of the Fermi level the density of states, per eV and atom and averaged over about 0.1 eV, is highest (0.45) at the Fermi level. Within 1.5 eV of the Fermi level it is lowest (0.19) at −0.90 eV.", "The rest of the states lies in shells that aren't named, such as most elements' outer s, or in no orbital, as between the atoms. At the Fermi level it is so large that the named shells are a poor description. Most metals' empty p shells aren't projected on, so their neighbours' counts and shares take in part of that weight.", "The remaining notes are on the crystal's structure and ground state.", "The crystal lies 33 meV per atom above another structure of this formula, one built by analogy with a form of Na₂PtZn₃, in space group P6_3/mmc."]}, "run_times": {"this_property": ["Our DFT code, r²SCAN single point with density of states (6 atoms, 8×8×8 k-mesh, 15×15×15 k-mesh for the density of states): 15 s on 16 vCPUs (Intel Xeon)."]}}